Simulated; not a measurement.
{"formula": "Ta2NbMn9", "space_group": "P1", "property": "plasma frequency and Fermi velocity", "method": {"name": "r²SCAN", "program": "The DFT code and BoltzTraP2 26.3.1", "known_error": "In our tests on 28 metals, its plasma frequencies missed the measured ones by 13% in the median and were mostly too high, most of all in the magnets Fe and FeSn, at 1.7 and 2.6 times the measured."}, "notes": ["BoltzTraP2 interpolated the bands from 1806 irreducible k-points. The sums over the Fermi surface are at 300 K, without spin–orbit coupling. The plasma frequency is Drude's, unscreened. All electrons are taken to have one mean free path λ, which isn't calculated. Correlations that make electrons heavier are left out.", "These are the figures of the magnetic order that is given, and can change much with that order.", "The remaining notes are on the crystal's structure and ground state.", "A non-collinear magnetic order, of which none was calculated, may be lower.", "r²SCAN can give a metal moments that are too large, or that the real one lacks, and can choose the wrong order.", "r²SCAN's large moments on Mn made several metals' volumes over 5% too large in our tests."], "caution": "The crystal's structure or ground state is in some doubt; see the notes after the results.", "structure": {"cell": {"a": 4.915, "b": 4.927, "c": 8.031, "alpha": 90.08, "beta": 90.26, "gamma": 119.76}, "sites": [["Ta", "1a", 0, 0, 0], ["Ta", "1a", 0.3318, 0.6674, 0.1328], ["Nb", "1a", 0.3385, 0.6644, 0.5013], ["Mn", "1a", 0.0015, 0.0044, 0.6266], ["Mn", "1a", 0.3367, 0.182, 0.3108], ["Mn", "1a", 0.4734, 0.5274, 0.8128], ["Mn", "1a", 0.4845, 0.0113, 0.8169], ["Mn", "1a", 0.6618, 0.3263, 0.5645], ["Mn", "1a", 0.6621, 0.3389, 0.0637], ["Mn", "1a", 0.842, 0.1815, 0.3096], ["Mn", "1a", 0.8548, 0.7044, 0.3159], ["Mn", "1a", 0.988, 0.5169, 0.8154]], "relaxed_in": "r²SCAN", "starting_structure": "a calculated one, made by putting other elements into a structure from the Materials Project or the Crystallography Open Database and relaxing it with the learned potential PET-OMat"}, "values": {"plasma_frequency_eV": 1.6, "rms_fermi_velocity_1e5_m_per_s": 1.34, "resistivity_times_mean_free_path_1e-16_ohm_m2": 28.1, "lowest_plasma_frequency_eV": 1.55, "highest_plasma_frequency_eV": 1.67, "resistivity_times_mean_free_path_along_best_axis_1e-16_ohm_m2": 26.4, "resistivity_times_mean_free_path_along_worst_axis_1e-16_ohm_m2": 30.0, "spin_polarisation_of_current_percent": -13}, "ground_state": {"method": "r²SCAN", "program": "dft", "energy_above_hull_meV_per_atom": 46, "magnetic_order": "ferrimagnetic", "kind_of_order_is_decided_in_this_method": false}, "notes_on_the_results": {"notes": ["The plasma frequency is 1.67 eV at 12° from [1−1−1], 1.58 at 9° from [1−11] and 1.55 at 14° from [110], with a root mean square of 1.60.", "The resistivity times λ is 26.4 × 10⁻¹⁶ Ω m² at 13° from [1−1−1], 28.2 at 16° from [101] and 30.0 at 29° from [110], with a harmonic mean of 28.1.", "The mean plasma frequency is 1.06 eV for the majority spin and 1.20 eV for the minority spin, which add in squares. In these sums the two spins have 0.45 and 0.31 states per eV and atom, with root-mean-square velocities of 1.15 and 1.58 × 10⁵ m/s. With one relaxation time, the current's spin polarisation is 13%, in favour of the minority spin.", "The remaining notes are on the crystal's structure and ground state.", "The crystal's relaxation began in space group P3m1 with 12 atoms in the primitive cell, and didn't keep that symmetry.", "The magnetic order is undecided, since the lowest states are too close to rank with confidence."]}, "run_times": {"this_property": ["r²SCAN single point with band energies, 9 runs (12 atoms, 540 k-points, spin-polarised): from 1.8 min (bands at 319 k-points) to 2.5 min (bands at 452 k-points) on 16 vCPUs (AMD EPYC), summing to 19 min.", "BoltzTraP2, band interpolation and Boltzmann transport, 3 runs (12 atoms): from 7 s (17 bands, 242 irreducible k-points) to 21 s (18 bands, 1,806 irreducible k-points) on 4 vCPUs (AMD EPYC), summing to 36 s.", "Together these used 5.2 vCPU-hours."]}}